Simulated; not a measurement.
{"formula": "In5GaSn4", "space_group": "P4/mmm", "property": "electric field gradients and quadrupole couplings", "method": {"name": "r²SCAN", "program": "dft", "known_error": "In our tests on 74 crystals, 83 quadrupole couplings of various elements lay typically 10% from the measured ones, and within 25% four times in five, though small ones can be far off."}, "notes": ["The gradients are for atoms at rest. Vzz is the tensor's principal value of largest size. A coupling is the size of eQVzz/h, for the isotope's tabulated quadrupole moment Q (Stone, IAEA, INDC(NDS)-0833, 2021). A site's number counts its element's sites in the structure's order.", "Spin–orbit coupling is left out, which can move the gradients at and beside In and Sn. In our tests it moved some heavy elements' by next to nothing, and Bi's in Bi₂Se₃ by over half.", "The remaining notes are on the crystal's structure and ground state.", "r²SCAN puts grey tin, the reference for Sn, about 0.1 eV per atom too far below white tin, the metal (against the real difference in Mehl et al., arXiv:2010.07168). So a metal's formation energy can be about 0.1 eV too high for each Sn atom, as our fit to measured intermetallics also finds, with a wide scatter. That changes its energy above the hull only where elemental Sn is a competing phase."], "values": {"sites": {"In1": {"Vzz_1e21_V_per_m2": -0.47, "asymmetry": 0.0, "isotope": "115In", "quadrupole_coupling_size_MHz": 8.85, "highest_NQR_line_MHz": 1.48}, "In2": {"Vzz_1e21_V_per_m2": -1.23, "asymmetry": 0.0, "isotope": "115In", "quadrupole_coupling_size_MHz": 22.9, "highest_NQR_line_MHz": 3.82}, "In3": {"Vzz_1e21_V_per_m2": -3.0, "asymmetry": 0.0, "isotope": "115In", "quadrupole_coupling_size_MHz": 56.0, "highest_NQR_line_MHz": 9.33}, "Ga": {"Vzz_1e21_V_per_m2": -3.81, "asymmetry": 0.0, "Vzz_axis": "along c (towards a neighbouring Sn)", "isotope": "69Ga", "quadrupole_coupling_size_MHz": 15.7, "highest_NQR_line_MHz": 7.87}, "Sn1": {"Vzz_1e21_V_per_m2": 1.18, "asymmetry": 0.0}, "Sn2": {"Vzz_1e21_V_per_m2": -0.3, "asymmetry": 0.0}}}, "structure": {"cell": {"a": 4.063, "c": 15.846}, "sites": [["In", "1a", 0, 0, 0], ["In", "2g", 0, 0, 0.2028], ["In", "2g", 0, 0, 0.4049], ["Ga", "1d", 0.5, 0.5, 0.5], ["Sn", "2h", 0.5, 0.5, 0.1035], ["Sn", "2h", 0.5, 0.5, 0.3133]], "relaxed_in": "r²SCAN", "starting_structure": "a calculated one from the Alexandria database"}, "ground_state": {"method": "r²SCAN", "program": "dft", "energy_above_hull_meV_per_atom": 128, "magnetic_order": "none"}, "notes_on_the_results": {"notes": ["By Löwdin's projections, Ga's p orbital along the axis of Vzz holds 0.63 electrons, and the two across it 0.55 each on average. These counts move charge from anions to cations, so they compare only between sites with like neighbours, and to about 0.03 electron. In our tests an imbalance of under 0.2 electron followed the gradient poorly.", "At In1, In2, In3, Sn1 and Sn2, a coarser mesh of k-points may change the gradient by up to a quarter, or by 0.04 × 10²¹ V/m² where it is small."]}, "run_times": {"this_property": ["r²SCAN single point with electric field gradients, 2 runs (10 atoms): 10 s (726 k-points) and 17 s (1,536 k-points) on 16 vCPUs (AMD EPYC).", "r²SCAN single point (10 atoms, 324 k-points): 23 s on 4 vCPUs (AMD EPYC).", "Together these used 8.7 vCPU-minutes."]}}